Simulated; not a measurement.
{"formula": "Al2Sn(BO3)2F2", "space_group": "I4_1/amd", "property": "point defect", "of": {"defect": "Sn vacancy"}, "method": {"name": "r²SCAN supercell at one k-point, searched from several starting structures in PBEsol, corrected for its size, and set against HSE06's band edges", "program": "VASP 6.6.1, with our DFT code for the band edges and the permittivity, and pydefect 0.10.1 for the correction", "known_error": "This sort of defect wasn't checked systematically, but donors' levels deeper than 0.1 eV were 0.4 eV from measured ones on average, and anion vacancies' 0.6 eV, and localised holes were up to 0.8 eV too deep; formation energies were 0.5 eV off for Schottky and Frenkel pairs, nearly all in halides, and a like calculation of neutral oxygen vacancies was 0.8 eV off."}, "notes": ["Charges from +2 to −2 were calculated, in a supercell of 52 atoms whose images lie 9.8 Å apart. There, at one mean-value k-point, away from Γ, VASP relaxed 20 defect structures with PBEsol, and then, with r²SCAN, the best at each charge that the defect held. A relaxation stops, often at its first step in the second functional, once it is predicted to gain under 4 meV more in the first or 8 meV in the second, and that gain is counted. One that runs out of steps may have up to 50 meV left. The size correction (after Kumagai and Oba) uses a static permittivity of 4.4 to 6.1 by axis.", "At a charge of 0 or above, the vacancy's holes can bond the anions around it in many ways. So further starting structures brought those anions together, or moved one towards the empty site. The most promising new structures, if any, were also relaxed in r²SCAN, and count where it finds them clearly lower. A still lower one isn't ruled out.", "The remaining notes are on the crystal's structure and ground state.", "The gap in r²SCAN is typically 20 to 30% too narrow, by our tests."], "caution": "Some of these results are doubtful; see the notes after them.", "structure": {"origin_choice": 2, "cell": {"a": 11.868, "c": 10.301}, "sites": [["Al", "16f", 0.1229, 0, 0], ["Sn", "8e", 0, 0.25, 0.1565], ["B", "16h", 0, 0.0851, 0.7761], ["O", "16h", 0, 0.0138, 0.8801], ["O", "32i", 0.0957, 0.1276, 0.72], ["F", "16g", 0.2294, 0.4794, 0.875]], "relaxed_in": "r²SCAN", "starting_structure": "a measured one from the Crystallography Open Database"}, "values": {"host_band_gap_eV": 5.33, "stable_charges": [0, -1, -2], "further_charges_may_be_stable": true, "transition_levels": [{"charges": "0/-1", "above_valence_band_eV": null, "below_conduction_band_eV": null}, {"charges": "-1/-2", "above_valence_band_eV": 2.91, "below_conduction_band_eV": 2.42, "kind": "hole localised at the defect"}], "formation_energy_with_fermi_level_at_valence_band_top_eV": {"0": null, "-1": 5.13, "-2": 8.03}, "formation_energy_with_fermi_level_in_mid_gap_eV": 2.46, "growth_for_these_energies": {"favours_the_defect": "most", "chemical_potentials_from_elements_at_0_K_eV": {"Sn": -0.35}, "in_equilibrium_with": ["solid AlF₃ from the Materials Project", "solid SnO₂ from the Materials Project", "solid Al₆(BO₃)₅F₃ from the Materials Project", "solid B₂O₃ from the Materials Project"]}, "opposite_growth": {"chemical_potentials_from_elements_at_0_K_eV": {"Sn": 0.0}, "in_equilibrium_with": ["elemental Sn"], "adds_to_formation_energy_eV": 0.35}, "unpaired_electrons": {"-1": 1, "-2": 0}, "capture_of_a_carrier": {"charge_before": -1, "captures": "electron", "zero_phonon_line_eV": 2.42, "relaxation_energy_eV": 1.69, "mean_phonon_energy_meV": 102, "huang_rhys_factor": 16.5, "classical_barrier_to_nonradiative_capture_eV": 0.08, "emission_peak_if_radiative_eV": null, "emission_width_at_300_K_eV": null}}, "ground_state": {"method": "r²SCAN", "program": "our DFT code", "energy_above_hull_meV_per_atom": 0, "magnetic_order": "none"}, "notes_on_the_results": {"notes": ["Aligned by the mean electrostatic potential, HSE06's valence-band top lies 0.44 eV below r²SCAN's, and its conduction-band bottom 0.20 eV above r²SCAN's, whose gap is 4.68 eV with the supercell's settings. These values leave out spin–orbit coupling, which narrows the ground state's gap by 0.02 eV. Unless it is said below, a deep level stays put while those edges move, so its depth changes by that edge's shift.", "The level (0/−1) isn't given: a further hole may well be held like the one before it, but this method can't show how deeply. At the level (−1/−2) the hole is localised on a single O (one with 1 Al and 1 B neighbours). Its energy is taken from the orbital that it empties, in the distorted cell with that orbital filled, since r²SCAN would spread it out, and moves with the valence-band top from r²SCAN to HSE06. It isn't known whether the defect can turn positive.", "At a charge of −2, its 4 nearest O (at first 2.26 Å away) move about 0.15 Å outwards, and its 2 nearest B (at first 2.71 Å away) move about 0.05 Å inwards. At a charge of −1 the defect has the localised hole. 82% of its orbital is on one O, with 7% on another O nearby. The first O's bond to B, of 1.34 Å, lengthens by 0.07 Å, and its bond to Al, of 1.76 Å, lengthens by 0.18 Å.", "At a charge of −1 the defect can capture an electron from the conduction-band bottom, which frees 2.42 eV. The atoms then move, by 2.1 amu^½ Å in mass-weighted distance, and give 1.69 eV to phonons, so the emission peaks at 0.73 eV. Of that relaxation, 0.64 eV is the correction for the cell's size, mostly for the ions' polarisation beyond it. The motion and its forces are only those within the cell. By the forces that set off that motion, the phonons' mean energy is 102 meV, and so the Huang–Rhys factor is 17. That makes the band 0.98 eV wide at half its height in the cold, and 1.00 eV at 300 K. The two states' parabolas cross 0.08 eV up, which is the classical barrier to capture without light. Any error in HSE06's gap passes into these energies. Stiff modes rule the phonons' mean energy, so the Huang–Rhys factor is a lower bound. By these energies so much of what the capture frees goes to phonons that it would hardly give light, so its peak and width are only for information. The electron is taken from its band's edge, though by this method it first traps itself in this crystal, by 0.88 eV, which would lower the zero-phonon line by as much. In our tests in GaN, this method's emission peaks were 0.15 to 0.9 eV too low.", "These further numbers aren't settled. A state at a charge of +2 isn't counted, since this method can't put a further, loosely held hole on the same footing as the trapped first one. If it is counted, then by r²SCAN's own states, at +2, 0, −1 and −2, without the trapped one, (0/−1) lies 0.40 eV inside the valence band, and (+2/−1) lies 0.06 eV above the valence-band top.", "By this method a hole also traps itself in the perfect crystal, by 0.97 eV, so no more than the rest of its depth binds it to the defect.", "These numbers aren't settled, and are only for information. With the Fermi level at the valence-band top, the formation energy came out at 4.88 eV or less at a charge of 0. A bound isn't a run's energy, but that of the next charge with a weakly bound carrier added.", "F₂ and O₂ are taken as no richer than at 1000 K and 1 bar, and all else is at 0 K. With the Fermi level less than 1.31 eV below the conduction-band bottom its energy is below zero, so it would form until it had pushed the Fermi level back.", "The size correction reaches 2.4 eV, so the energy at a charge of −2 is less sure. HSE06 often makes so wide a gap too narrow, by a few tenths of an eV or, in the widest, by over 2 eV, so levels may lie further from one edge or both than is given, and one just inside the true gap may be missed. The edges' error also passes into the formation energies of charged states, and of those with a shallow or localised carrier."]}, "run_times": {"this_property": ["Our DFT code, r²SCAN single point (52 atoms, 3×3×3 k-mesh): 24 s on 4 vCPUs (AMD EPYC).", "Our DFT code, HSE06 single point (52 atoms, 2×2×2 k-mesh): 1.7 min on 16 vCPUs (AMD EPYC).", "Our DFT code, r²SCAN single point with band energies (52 atoms, 3×3×3 k-mesh, bands at 4 k-points): 11 s on 16 vCPUs (AMD EPYC).", "Our DFT code, r²SCAN DFPT Γ-point phonons, permittivity and Born charges with their ground state (52 atoms, 3×3×3 k-mesh, further k-points of its own for the field's response): 2.6 min on 16 vCPUs (AMD EPYC).", "pydefect, finite-size charge corrections, 23 runs: 2 to 3 s each on 4 vCPUs, summing to 54 s.", "Its runs, timed or not, include those on the perfect crystal, and any on an element, but not those behind its hull of competing phases."]}}